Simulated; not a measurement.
{"formula": "MnCo", "space_group": "Cm", "property": "plasma frequency and Fermi velocity", "method": {"name": "r²SCAN", "program": "The DFT code and BoltzTraP2 26.3.1", "known_error": "In our tests on 28 metals, its plasma frequencies missed the measured ones by 13% in the median and were mostly too high, most of all in the magnets Fe and FeSn, at 1.7 and 2.6 times the measured."}, "notes": ["BoltzTraP2 interpolated the bands from 1003 irreducible k-points. The sums over the Fermi surface are at 300 K, without spin–orbit coupling. The plasma frequency is Drude's, unscreened. All electrons are taken to have one mean free path λ, which isn't calculated. Correlations that make electrons heavier are left out.", "These are the figures of the magnetic order that is given, and can change much with that order.", "The remaining notes are on the crystal's structure and ground state.", "r²SCAN puts the magnetic metals Cr, Fe and Co too low in energy beside many of their compounds, so one that has been made can seem unstable, most of all where that element is among its competing phases.", "r²SCAN can give a metal moments that are too large, or that the real one lacks, and can choose the wrong order.", "r²SCAN's large moments on Mn made several metals' volumes over 5% too large in our tests."], "caution": "The crystal's structure or ground state is in some doubt; see the notes after the results.", "values": {"plasma_frequency_eV": 2.65, "rms_fermi_velocity_1e5_m_per_s": 2.59, "resistivity_times_mean_free_path_1e-16_ohm_m2": 21.5, "lowest_plasma_frequency_eV": 1.01, "highest_plasma_frequency_eV": 3.33, "resistivity_times_mean_free_path_along_best_axis_1e-16_ohm_m2": 13.3, "resistivity_times_mean_free_path_along_worst_axis_1e-16_ohm_m2": 132}, "structure": {"cell": {"a": 8.949, "b": 2.936, "c": 5.917, "beta": 109.33}, "sites": [["Mn", "2a", 0, 0, 0], ["Mn", "2a", 0.0034, 0, 0.5116], ["Mn", "2a", 0.3275, 0, 0.1711], ["Co", "2a", 0.3169, 0, 0.6616], ["Co", "2a", 0.6653, 0, 0.3408], ["Co", "2a", 0.6674, 0, 0.8364]], "relaxed_in": "r²SCAN", "starting_structure": "a calculated one from the Alexandria database"}, "ground_state": {"method": "r²SCAN", "program": "dft", "energy_above_hull_meV_per_atom": 100, "magnetic_order": "antiferromagnetic"}, "notes_on_the_results": {"notes": ["The plasma frequency is 3.33 eV along b, 3.00 along c and 1.01 normal to the bc plane, with a root mean square of 2.65. On their own k-mesh, these sums have 0.49 states per eV and atom at the Fermi level.", "The resistivity times λ is 13.3 × 10⁻¹⁶ Ω m² along b, 17.5 along c and 132 normal to the bc plane, with a harmonic mean of 21.5.", "The remaining notes are on the crystal's structure and ground state.", "The crystal's relaxation moved far from the starting structure.", "Another structure of this formula, one from the Materials Project in space group Pm-3m, lies 30 meV per atom below the crystal."]}, "run_times": {"this_property": ["r²SCAN single point with band energies, 7 runs (12 atoms, 594 k-points, spin-polarised): from 84 s (bands at 334 k-points) to 1.9 min (bands at 320 k-points) on 16 vCPUs (Intel Xeon), summing to 11 min.", "BoltzTraP2, band interpolation and Boltzmann transport, 3 runs (12 atoms, 12 bands): from 5 s (140 irreducible k-points) to 8 s (1,003 irreducible k-points) on 4 vCPUs, summing to 18 s.", "Together these used 3.0 vCPU-hours."]}}